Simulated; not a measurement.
{"formula": "CuRhO2", "space_group": "R-3m", "property": "surface energy and band edges", "of": {"face": "(0 0 0 1)", "terminations": ["Cu, with O at 1.83 Å beneath it as cut", "O, with Rh at 1.01 Å beneath it as cut"]}, "method": {"name": "r²SCAN on a slab", "program": "dft"}, "notes": ["The cut breaks 12.1 Cu–O (1.83 Å) bonds per nm², for the two new faces together.", "The slab's two sides differ, so its energy and stress are their means, and any pair of numbers is in the order of the terminations.", "The slab is bare and stoichiometric. A learned potential (PET-OMat) chose its cut.", "The remaining notes are on the crystal's structure and ground state.", "r²SCAN puts Cu's and Ag's filled d levels too high, so such a compound's gap is typically 0.8 to 1.5 eV too narrow, and can close."], "caution": "Some of these results are doubtful; see the notes after them.", "values": {"mean_surface_energy_J_per_m2": null, "ionisation_energy_eV": null, "electron_affinity_eV": null}, "structure": {"cell": {"a": 3.085, "c": 17.024}, "sites": [["Cu", "3a", 0, 0, 0], ["Rh", "3b", 0, 0, 0.5], ["O", "6c", 0, 0, 0.1072]], "relaxed_in": "r²SCAN", "starting_structure": "a measured one from the Crystallography Open Database", "slab": {"atoms": 32, "thickness_A": 22.7, "surface_cell": {"a": 3.09, "b": 5.34, "gamma": 90.0}}}, "ground_state": {"method": "r²SCAN", "program": "dft", "energy_above_hull_meV_per_atom": 0, "magnetic_order": "none"}, "notes_on_the_results": {"notes": ["As cut, the slab has an electric field inside, from a polar cut or from charge that passes between its sides, and it wasn't relaxed. Another termination of this face needn't have one. Such a field tilts a slab's levels, and makes its energy depend on its thickness. So its figures are unreliable, and none is given as a value."], "on_the_method": {"known_error": "None applies, since it gives no value."}}, "run_times": {"this_property": ["The learned potential PET-OMat, first guess at the structure, which DFT may not use (4 atoms): 10 s on 4 vCPUs (AMD EPYC).", "The learned potential PET-OMat, screening and relaxations of candidate slabs, 4 runs (at most 128 atoms): from 38 s (1 face) to 3.5 min (12 faces) on 16 vCPUs, summing to 6.3 min.", "r²SCAN relaxation in a fixed cell (24 atoms, 18 k-points, cell with vacuum, 5 steps): 36 s on 4 vCPUs (Intel Xeon Platinum 8488C).", "r²SCAN relaxation in a fixed cell, 8 runs (cell with vacuum): from 22 s (32 atoms, 32 k-points, 4 steps) to 1.8 min (80 atoms, 16 k-points, 4 steps) on 16 vCPUs, summing to 9.0 min.", "r²SCAN single point, 5 runs: from 11 s (8 atoms, 140 k-points) to 31 s (24 atoms, 50 k-points, cell with vacuum) on 4 vCPUs, summing to 93 s.", "r²SCAN single point, 14 runs: from 17 s (32 atoms, 50 k-points, cell with vacuum) to 1.8 min (32 atoms, 198 k-points, cell with vacuum) on 16 vCPUs (AMD EPYC), summing to 11 min.", "r²SCAN single point with band energies, 3 runs (cell with vacuum): from 33 s (32 atoms, 50 k-points, bands at 37 k-points) to 2.1 min (80 atoms, 20 k-points, bands at 23 k-points) on 16 vCPUs (AMD EPYC), summing to 4.6 min.", "r²SCAN single point with band energies, 2 runs (4 atoms, bands at 1 k-point): 4 s (196 k-points) and 6 s (432 k-points) on 4 vCPUs (AMD EPYC).", "HSE06 single point with band energies (4 atoms, 432 k-points, bands at 4 k-points): 13 s on 16 vCPUs (AMD EPYC).", "HSE06 single point, 2 runs (cell with vacuum): 3.4 min (24 atoms, 18 k-points) and 80 min (48 atoms, 14 k-points) on 16 vCPUs (AMD EPYC).", "HSE06 single point, unfinished, 2 runs (56 atoms, 12 k-points, cell with vacuum): 5.0 h each on 16 vCPUs (AMD EPYC).", "Together these used 191 vCPU-hours.", "These runs were for 5 cuts of its faces together."]}}